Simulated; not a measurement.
{"formula": "Ba2CaBi2", "space_group": "Cmc2_1", "property": "point defect", "of": {"defect": "interstitial Ba"}, "method": {"name": "DD-RSH-CAM supercell at one k-point, with the atoms held where r²SCAN+rVV10 left them after a search in PBEsol, and corrected for its size", "program": "VASP 6.6.1, with our DFT code for the band gap and the permittivities, and pydefect 0.10.1 for the correction"}, "notes": ["Charges from +2 to 0 were calculated, in a supercell of 50 atoms whose images lie 13.2 Å apart. There, at one mean-value k-point, away from Γ, VASP relaxed eight defect structures with PBEsol, and then, with r²SCAN+rVV10, the best at each charge that the defect held. A relaxation stops, often at its first step in the second functional, once it is predicted to gain under 4 meV more in the first or 8 meV in the second, and that gain is counted. One that runs out of steps may have up to 50 meV left. The size correction (after Kumagai and Oba) uses a static permittivity of 14.4 to 15.3 by axis.", "Only its likeliest places were calculated, so a lower one may have been missed. Only the nearest neighbours are listed, so longer bonds may be left out.", "The remaining notes are on the crystal's structure and ground state.", "Without spin–orbit coupling, the gap in r²SCAN+rVV10 of a compound of Pb, Bi or Po can be far wider than the real one, as it is in PbTe and Bi₂Te₃.", "With spin–orbit coupling a gap in r²SCAN+rVV10 is usually too narrow, so it needn't be nearer the real one than the gap without."], "caution": "Some of these results are doubtful; see the notes after them.", "values": {"host_band_gap_eV": 1.47, "stable_charges": [2, 1, 0], "further_charges_may_be_stable": true, "transition_levels": [{"charges": "+2/+1", "above_valence_band_eV": 1.31, "below_conduction_band_eV": 0.16}, {"charges": "+1/0", "above_valence_band_eV": null, "below_conduction_band_eV": null}]}, "structure": {"cell": {"a": 5.169, "b": 19.292, "c": 8.694}, "sites": [["Ba", "4a", 0, 0.0361, 0], ["Ba", "4a", 0, 0.2018, 0.3338], ["Ca", "4a", 0, 0.404, 0.1521], ["Bi", "4a", 0, 0.1762, 0.7428], ["Bi", "4a", 0, 0.438, 0.7903]], "relaxed_in": "r²SCAN+rVV10", "starting_structure": "a calculated one from the Alexandria database"}, "ground_state": {"method": "r²SCAN+rVV10", "program": "our DFT code", "energy_above_hull_meV_per_atom": 1, "magnetic_order": "none"}, "notes_on_the_results": {"notes": ["VASP then ran DD-RSH-CAM on three of the defect's structures and on the perfect cell, with the atoms held. Those are the states that were stable in r²SCAN or might become so, and the hybrid hasn't tested any other charge. The valence-band top is the perfect cell's highest level, moved by r²SCAN's step from its k-point to the true top, and the gap of 1.5 eV is DD-RSH-CAM's by our DFT code. These values leave out spin–orbit coupling, which narrows the ground state's gap by 0.37 eV. DD-RSH-CAM's share of exact exchange falls from 100% at short range to 12% at long range, which is the inverse of the crystal's electronic permittivity, and is half way between at 0.4 Å.", "As the Fermi level rises through the gap, the defect's charge goes from +2 to +1, then 0. (+2/+1) lies 1.31 eV above the valence-band top and 0.16 eV below the conduction-band bottom. (+1/0) isn't settled: at a charge of 0, a further electron may well be held like the one before it, but this method can't show by how much. It isn't known whether the defect can turn negative.", "Counting from the valence-band top, the study from r²SCAN+rVV10's energies, in HSE06's gap of 1.4 eV, has (+2/+1) at 1.16 eV; (+1/0) not settled. That puts (+2/+1) 0.21 eV below HSE06's conduction-band bottom.", "At a charge of +2, it has 4 Bi at 3.37 to 3.52 Å, 2 Ba at 3.74 to 4.10 Å and 1 Ca at 3.87 Å, and one Ba atom has moved 1.4 Å away from it. At a charge of +1, with one unpaired electron, it has 4 Bi at 3.40 to 3.62 Å, 5 Ba at 3.70 to 4.14 Å and 1 Ca at 4.00 Å, and one Ba atom has moved 1.4 Å away from it.", "These further numbers aren't settled. By DD-RSH-CAM's own states, at +2, +1 and 0, (+1/0) lies 0.06 eV inside the conduction band."], "on_the_method": {"known_error": "This sort of defect wasn't checked systematically, but donors' levels deeper than 0.1 eV were 0.4 eV from measured ones on average, and anion vacancies' 0.2 eV."}}, "run_times": {"this_property": ["Our DFT code, r²SCAN DFPT permittivity and Born charges with their ground state (10 atoms, 48 k-points, 324-point k-mesh for the density and further k-points of its own for the field's response): 1.9 min on 16 vCPUs (AMD EPYC).", "Our DFT code, RPA@r²SCAN dielectric matrix at one q-point with its ground state (10 atoms, 3 k-points, 1,808 empty bands, 150 eV screening cutoff): 2.0 min on 16 vCPUs (Intel Xeon).", "Our DFT code, DD-RSH-CAM single point (10 atoms, 48 k-points): 3.6 min on 32 vCPUs (Intel Xeon).", "Our DFT code, DD-RSH-CAM's screened stand-in single point with band energies (10 atoms, 48 k-points, bands at 1 k-point): 2.0 min on 32 vCPUs (Intel Xeon).", "Our DFT code, r²SCAN single point, 2 runs (10 atoms): 14 s (24 k-points) and 33 s (120 k-points) on 4 vCPUs (AMD EPYC).", "Our DFT code, r²SCAN single point with band energies, 2 runs (10 atoms, 24 k-points): 16 s (bands at 8 k-points) and 36 s (bands at 49 k-points) on 4 vCPUs (AMD EPYC).", "Our DFT code, HSE06 single point with band energies (10 atoms, 48 k-points, bands at 1 k-point): 1.8 min on 32 vCPUs (AMD EPYC).", "Our DFT code, r²SCAN single point with band energies (10 atoms, 48 k-points, bands at 4 k-points): 19 s on 4 vCPUs (AMD EPYC).", "Our DFT code, r²SCAN DFPT Γ-point phonons, permittivity and Born charges with their ground state (10 atoms, 48 k-points, 324-point k-mesh for the density and further k-points of its own for the field's response): 2.6 min on 16 vCPUs (AMD EPYC).", "pydefect, finite-size charge corrections, 9 runs: 2 to 3 s each on 4 vCPUs, summing to 19 s.", "Its runs, timed or not, include those on the perfect crystal, and the semilocal search for the defect's structures."]}}